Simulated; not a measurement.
{"formula": "NbO2", "space_group": "P4_2/mnm", "property": "surface energy and work function", "of": {"face": "(0 0 1)", "termination": "half a plane of NbO2, with NbO2 at 1.45 Å beneath it as cut"}, "method": {"name": "r²SCAN on a slab", "program": "dft", "known_error": "In our r²SCAN tests, work functions were 0.2 eV too low on average and up to 0.7 (37 faces of 16 crystals), and five elements' mean surface energies within 21% of measurement; compounds' are untested."}, "notes": ["The slab was started in the crystal's magnetic order, and no other was tried at the face.", "The surface stress is rough: in our test on one face of a metal, it went from 0.8 to 1.9 N/m with the mesh and the thickness.", "The cut leaves half of one plane on each side, and a face that ends in a whole plane can have very different values.", "The cut breaks 16.4 Nb–O (2.07 Å) bonds per nm², for the two new faces together.", "The slab is bare and stoichiometric. A learned potential (PET-OMat) chose its cut and starting positions, from which r²SCAN relaxed it, with its middle held. A reconstruction may have been missed, and no other thickness was tried.", "The remaining notes are on the crystal's structure and ground state.", "A real form can lie above another if it is made at high pressure or temperature. DFT can also misrank two forms, as r²SCAN puts rutile above anatase, and hcp Co above bcc."], "structure": {"cell": {"a": 4.94, "c": 2.895}, "sites": [["Nb", "2a", 0, 0, 0], ["O", "4f", 0.2873, 0.2873, 0]], "relaxed_in": "r²SCAN", "starting_structure": "a calculated one from the Materials Project", "slab": {"atoms": 48, "thickness_A": 11.6, "surface_cell": {"a": 6.99, "b": 6.99, "gamma": 90.0}}}, "values": {"surface_energy_J_per_m2": 1.28, "work_function_eV": 3.35, "tensile_surface_stress_averaged_over_directions_N_per_m": 2.0, "outer_atoms_move_out_from_slab_middle_A": {"Nb": -0.26, "O": 0.01}}, "ground_state": {"method": "r²SCAN", "program": "dft", "energy_above_hull_meV_per_atom": 51, "magnetic_order": "none"}, "notes_on_the_results": {"notes": ["Another cut of this face gives 1.4 J/m².", "The remaining notes are on the crystal's structure and ground state.", "The crystal lies 51 meV per atom above another structure of this formula, one from the Materials Project in space group I4_1/a."]}, "run_times": {"this_property": ["The learned potential PET-OMat, first guess at the structure, which DFT may not use (6 atoms): 8 s on 4 vCPUs (AMD EPYC).", "The learned potential PET-OMat, screening and relaxations of candidate slabs, 3 runs (at most 96 atoms): from 51 s (1 face) to 3.3 min (12 faces) on 16 vCPUs (AMD EPYC), summing to 5.0 min.", "r²SCAN relaxation in a fixed cell, 4 runs (spin-polarised, cell with vacuum): from 33 s (24 atoms, 64 k-points, 5 steps) to 1.9 min (48 atoms, 36 k-points, 7 steps) on 16 vCPUs (AMD EPYC), summing to 4.0 min.", "r²SCAN single point, 12 runs (spin-polarised): from 8 s (6 atoms, 2,783 k-points) to 1.8 min (48 atoms, 64 k-points, cell with vacuum) on 16 vCPUs (AMD EPYC), summing to 5.3 min.", "Together these used 3.9 vCPU-hours.", "These runs were for 4 cuts of its faces together."]}}